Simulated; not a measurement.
{"formula": "CsGd(CO3)2", "space_group": "P-1", "property": "magnetic ground state among collinear orders", "method": {"name": "r²SCAN", "program": "dft", "known_error": "On compounds whose moments are Gd's in our tests, it told rightly whether a magnet has a net moment or is an antiferromagnet in 74 of 88, and gave a net moment to 14 of the 68 antiferromagnets. Its competing phases and elements may have used one too. Put on one zero, their energies agreed within 0.13 meV per atom in nine of ten, but about one magnetic run in fifty ended in another state."}, "notes": ["The moments are spins alone, and a site's is that within a sphere whose radius is about 0.4 of its atom's shortest bond.", "A label such as Gd1 counts that element's sites, in the structure's order.", "The gap in r²SCAN is typically 20 to 30% too narrow, by our tests."], "caution": "Some of these results are doubtful; see the notes after them.", "structure": {"cell": {"a": 8.457, "b": 8.775, "c": 8.808, "alpha": 98.64, "beta": 96.65, "gamma": 115.4}, "sites": [["Cs", "2i", 0.2402, 0.1888, 0.0271], ["Cs", "2i", 0.2433, 0.0301, 0.5408], ["Gd", "2i", 0.2415, 0.714, 0.0425], ["Gd", "2i", 0.2607, 0.5213, 0.5482], ["C", "2i", 0.0038, 0.7231, 0.7129], ["C", "2i", 0.0269, 0.2956, 0.7886], ["C", "2i", 0.4141, 0.5997, 0.2664], ["C", "2i", 0.4554, 0.8578, 0.7596], ["O", "2i", 0.0473, 0.6269, 0.6171], ["O", "2i", 0.065, 0.4279, 0.9009], ["O", "2i", 0.0937, 0.7989, 0.8525], ["O", "2i", 0.1056, 0.8467, 0.2059], ["O", "2i", 0.1177, 0.3056, 0.6823], ["O", "2i", 0.1352, 0.261, 0.3396], ["O", "2i", 0.2746, 0.6181, 0.2934], ["O", "2i", 0.3902, 0.7251, 0.824], ["O", "2i", 0.4448, 0.8239, 0.6109], ["O", "2i", 0.4628, 0.6252, 0.137], ["O", "2i", 0.4737, 0.9878, 0.1599], ["O", "2i", 0.495, 0.5575, 0.3726]], "relaxed_in": "r²SCAN", "starting_structure": "a calculated one from the Materials Project"}, "values": {"magnetic_order": "ferrimagnetic", "kind_of_order_is_decided_in_this_method": false, "net_moment_μB_per_formula_unit": 0.0, "site_moments_μB": {"Gd1": 6.88, "Gd2": -6.89}, "list_of_orders": [{"order": "the ground state's order (spins opposed in none of the Gd1–Gd1 pairs at 4.08 Å, none of the Gd2–Gd2 pairs at 4.39 Å, all of the Gd1–Gd2 pairs at 4.48 Å, all at 5.01 Å and none of the Gd1–Gd1 pairs at 5.29 Å)", "energy_meV_per_magnetic_atom": -0.1}, {"order": "spins opposed in none of the Gd1–Gd1 pairs at 4.08 Å, none of the Gd2–Gd2 pairs at 4.39 Å, all of the Gd1–Gd2 pairs at 4.48 Å, all at 5.01 Å and all of the Gd1–Gd1 pairs at 5.29 Å", "energy_meV_per_magnetic_atom": -0.1}, {"order": "spins opposed in none of the Gd1–Gd1 pairs at 4.08 Å, all of the Gd2–Gd2 pairs at 4.39 Å, all of the Gd1–Gd2 pairs at 4.48 Å, all at 5.01 Å and none of the Gd1–Gd1 pairs at 5.29 Å", "energy_meV_per_magnetic_atom": -0.1}, {"order": "parallel spins", "energy_meV_per_magnetic_atom": 0}]}, "ground_state": {"method": "r²SCAN", "program": "dft", "energy_above_hull_meV_per_atom": 0}, "notes_on_the_results": {"notes": ["By their coarse meshes of k-points, the list's energies can be several meV off.", "The lowest orders that were compared lie within 1 meV per magnetic atom of each other, so in this method the crystal would order only below about 10 K, if at all, unless other pairs of spins couple more strongly.", "The magnetic order is undecided, since the lowest states are too close to rank with confidence. One of them has a net moment of 3.5 μB per formula unit, and the values are for another. Its opposed Gd moments are equal, as in an antiferromagnet, and it counts as ferrimagnetic only because no symmetry relates their sites. Spins are parallel out to 4.39 Å, and opposed in all of the Gd1–Gd2 pairs at 4.48 Å and in all at 5.01 Å. The pairs that O bridges at over 140° are Gd–O–Gd at 5.01 Å (171°), all opposed.", "This is the lowest state found from 34 collinear starts. The list's distances and energies, per Gd, are from rougher runs with fewer k-points, on the structure relaxed from parallel spins. With the full k-points, and relaxed only where that promised a gain, this state lies 0.1 meV per Gd below parallel spins. Relaxing this order promised next to no gain, so its structure is the one to which the parallel start relaxed. The list leaves out further states, from −0.1 up."]}}